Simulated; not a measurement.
{"formula": "VCoRhGe", "space_group": "I-4m2", "property": "electric field gradients and quadrupole couplings", "method": {"name": "r²SCAN", "program": "dft", "known_error": "In our tests on 74 crystals, none a known magnet or with a U, 83 quadrupole couplings lay typically 10% from the measured ones, but small ones can be far off, and in four salts with nearly degenerate d orbitals Fe's Mössbauer splittings were mostly 1.6 to 3 times too large."}, "notes": ["The gradients are for atoms at rest. Vzz is the tensor's principal value of largest size. A coupling is the size of eQVzz/h, for the isotope's tabulated quadrupole moment Q (Stone, IAEA, INDC(NDS)-0833, 2021).", "The gradients are those of the magnetic state, whose order, uneven filling of the orbitals or slight distortion can give a site a gradient or an asymmetry that the structure's symmetry forbids. Where it makes a site's atoms differ, the largest is given. An NQR line leaves out the hyperfine field of that order, which would split it.", "The remaining notes are on the crystal's structure and ground state.", "r²SCAN puts the magnetic metals Cr, Fe and Co too low in energy beside many of their compounds, so one that has been made can seem unstable, most of all where that element is among its competing phases.", "r²SCAN can give a metal moments that are too large, or that the real one lacks, and can choose the wrong order."], "caution": "Some of these results are doubtful; see the notes after them.", "values": {"sites": {"V": {"Vzz_1e21_V_per_m2": 1.93, "asymmetry": 0.0, "Vzz_axis": "along c", "isotope": "51V", "quadrupole_coupling_size_MHz": 2.42, "highest_NQR_line_MHz": 0.519}, "Co": {"Vzz_1e21_V_per_m2": -0.19, "asymmetry": 0.0, "isotope": "59Co", "quadrupole_coupling_size_MHz": 1.97, "highest_NQR_line_MHz": 0.422}, "Rh": {"Vzz_1e21_V_per_m2": 1.24, "asymmetry": 0.0}, "Ge": {"Vzz_1e21_V_per_m2": 4.75, "asymmetry": 0.0, "isotope": "73Ge", "quadrupole_coupling_size_MHz": 22.5, "highest_NQR_line_MHz": 3.76}}}, "structure": {"cell": {"a": 3.795, "c": 7.032}, "sites": [["V", "2a", 0, 0, 0], ["Co", "2c", 0, 0.5, 0.25], ["Rh", "2d", 0, 0.5, 0.75], ["Ge", "2b", 0, 0, 0.5]], "relaxed_in": "r²SCAN", "starting_structure": "a calculated one from the Alexandria database"}, "ground_state": {"method": "r²SCAN", "program": "dft", "energy_above_hull_meV_per_atom": 89, "magnetic_order": "ferromagnetic"}, "notes_on_the_results": {"notes": ["By Löwdin's projections, V's d orbitals hold 3.90 electrons, and dxy + dx²−y² − (dxz + dyz)/2 − dz² is +0.27, with z along the axis of Vzz. These counts move charge from anions to cations, so they compare only between sites with like neighbours, and to about 0.03 electron. A positive imbalance makes Vzz more positive, but uneven p orbitals, which aren't counted, often outweigh it.", "At Co, Rh and Ge, a coarser mesh of k-points may change the gradient by up to a quarter, or by 0.04 × 10²¹ V/m² where it is small."]}, "run_times": {"this_property": ["r²SCAN single point with electric field gradients, 2 runs (4 atoms, spin-polarised): 86 s (7,776 k-points) and 3.9 min (21,296 k-points) on 16 vCPUs (AMD EPYC).", "r²SCAN single point (4 atoms, 4,800 k-points, spin-polarised): 3.7 min on 4 vCPUs (AMD EPYC).", "Together these used 1.7 vCPU-hours."]}}